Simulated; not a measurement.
{"formula": "Cs4CuP2Cl12", "space_group": "C2/m", "property": "relaxed structure and formation energy", "method": {"name": "r²SCAN+rVV10", "program": "dft"}, "notes": ["A learned potential took the relaxation's first steps, and DFT finished it. No distortion of lower symmetry was looked for, except any that an order of spins or orbitals brings, so the crystal may be unstable against one.", "The hull is built from a list of measured and predicted phases of these elements, in the same method. Most of those were relaxed by a learned potential and then loosely by DFT, which in a few left the potential's cell as it was.", "In our tests the cohesive energies of 22 transition metals missed by 0.4 eV per atom on average, and a compound carries its elements' errors in proportion.", "A label such as Cs1 counts that element's sites, in the structure's order.", "The formation energy is relative to bcc Cs, fcc Cu, black P (measured enthalpies usually start from red P or else from white P, which lies higher) and Cl₂ molecules.", "Our list of phases has no other structure of this formula, so none was compared.", "r²SCAN binds monovalent Cu in halides too weakly against divalent Cu and the metal, by 0.3 to 0.5 eV for each Cu atom in our tests against measurement. So it makes the real CuCl, CuBr and CuI unstable, and halides with less Cu too stable.", "Its gap is called direct or indirect in the zone of the magnetic cell, which is twice as large as the crystal's primitive cell and folds its bands.", "Without a U, the gap in r²SCAN+rVV10 of a compound with moments on an open d shell can be several times too narrow.", "r²SCAN+rVV10 can choose the wrong magnetic order, or give one to a crystal that really has none."], "values": {"formation_energy_eV_per_atom": -1.514, "energy_above_hull_meV_per_atom": 0, "cohesive_energy_eV_per_atom": 3.1, "band_gap_eV": 0.93, "gap_is_direct": false, "least_direct_gap_eV": 0.98, "density_g_per_cm3": 3.36, "volume_Å3_per_atom": 28.16, "magnetic_order": "antiferromagnetic", "kind_of_order_is_decided_in_this_method": true, "net_moment_μB_per_formula_unit": 0.0, "dimensions_of_bonding": 3, "is_polar": false, "nearest_neighbours_Å": {"P–Cl": 2.14, "Cu–Cl": 2.29, "Cs–Cl": 3.46}, "neighbours": {"Cs1": "12 Cl at 3.46 to 3.73 Å [CsCl₁₂ cuboctahedron]", "Cs2": "12 Cl at 3.54 to 3.81 Å [CsCl₁₂ cuboctahedron]", "Cu": "6 Cl (4 at 2.29 and 2 at 2.92 Å) [CuCl₆ octahedron, uneven bonds]", "P": "4 Cl (2 at 2.14, 1 at 2.35 and 1 at 2.47 Å)", "Cl1": "1 P at 2.35 Å, 1 Cu at 2.92 Å (P–Cl–Cu 178°) and 4 Cs (1 at 3.46, 2 at 3.61 and 1 at 3.62 Å)", "Cl2": "1 P at 2.47 Å and 4 Cs (1 at 3.50, 2 at 3.59 and 1 at 3.71 Å)", "Cl3": "1 Cu at 2.29 Å and 4 Cs at 3.53 to 3.69 Å", "Cl4": "1 P at 2.14 Å and 4 Cs at 3.60 to 3.81 Å"}, "lowest_mixture_of_other_formulas": [{"formula": "Cs3P2Cl9", "space_group": "P-3m1", "share_of_atoms": 0.737, "formation_energy_eV_per_atom": -1.515, "structure_is_by_analogy": true}, {"formula": "CsCuCl3", "space_group": "P6_122", "share_of_atoms": 0.263, "formation_energy_eV_per_atom": -1.479, "structure_is_from": "the Materials Project"}], "energy_above_that_mixture_meV_per_atom": -9}, "structure": {"cell": {"a": 12.654, "b": 7.167, "c": 12.687, "beta": 111.59}, "sites": [["Cs", "4i", 0.1279, 0, 0.3642], ["Cs", "4i", 0.3791, 0, 0.1175], ["Cu", "2a", 0, 0, 0], ["P", "4i", 0.235, 0, 0.7319], ["Cl", "4i", 0.1342, 0, 0.8552], ["Cl", "4i", 0.3606, 0, 0.6217], ["Cl", "8j", 0.115, 0.2255, 0.1121], ["Cl", "8j", 0.1339, 0.2216, 0.6321]], "relaxed_in": "r²SCAN+rVV10", "before_relaxation": {"source": "a guess, made by putting other elements into another crystal's structure, and relaxing or resizing it with learned potentials", "space_group": "C2/m", "cell": {"a": 12.916, "b": 7.206, "c": 12.936, "beta": 112.96}, "sites": [["Cs", "4i", 0.1306, 0, 0.3643], ["Cs", "4i", 0.3811, 0, 0.1171], ["Cu", "2a", 0, 0, 0], ["P", "4i", 0.2345, 0, 0.7369], ["Cl", "4i", 0.1368, 0, 0.8551], ["Cl", "4i", 0.3561, 0, 0.6274], ["Cl", "8j", 0.1151, 0.2256, 0.1129], ["Cl", "8j", 0.1333, 0.2204, 0.636]]}}, "notes_on_the_results": {"notes": ["Through its 6 Cl, Cu shares corners with 2 P. Through its 4 Cl, P shares a corner with 1 Cu. That count leaves out Cs."], "on_the_method": {"known_error": "On compounds with a large volume per atom in our tests, it missed measured formation enthalpies by 0.06 eV per atom and volumes by 1.7% on average. Its competing phases and elements may have used any of our builds. Put on one zero, their energies agreed within 0.13 meV per atom in nine of ten, but about one magnetic run in fifty ended in another state."}}, "run_times": {"relaxation_and_ground_state": ["The learned potential PET-MAD, first guess at the structure, which DFT may not use (19 atoms): 13 s on 4 vCPUs (Intel Xeon).", "r²SCAN+rVV10 single point, 11 runs (spin-polarised): from 5 s (19 atoms, 24 k-points, light settings) to 37 s (38 atoms, 54 k-points) on 16 vCPUs, summing to 2.4 min.", "r²SCAN+rVV10 single point (19 atoms, 24 k-points, light settings): 17 s on 4 vCPUs (Intel Xeon).", "r²SCAN+rVV10 relaxation (19 atoms, 32 k-points, spin-polarised, 8 steps): 36 s on 16 vCPUs (Intel Xeon).", "r²SCAN+rVV10 single point with band energies, 2 runs (38 atoms, 54 k-points, spin-polarised): 1.9 min (bands at 31 k-points) and 3.1 min (bands at 70 k-points) on 16 vCPUs (Intel Xeon).", "Together these used 2.2 vCPU-hours."]}}